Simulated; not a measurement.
{"step": "Ru(cymene)(chd)* → Ru(cyclo[CH2CHCHCHCHCH])(cymene)* + H*", "covered_by": "NH*, 9 in the cell, or 5.7 a nm²", "abbreviations": {"cymene": "p-cymene, C10H14", "chd": "1,3-cyclohexadiene, C6H8"}, "face": "Ru(0001)", "about": "Part of a network of reactions for the thermal atomic layer deposition of Ru on itself. The slab was cut from the crystal at rev-vdW-DF2's lattice (a = 2.711, c = 4.276 Å), and is 6.4 Å thick, with its lowest 50% of atoms held. In rev-vdW-DF2's tests of this slab with Cl, CO and an adatom, a finer k-mesh than the energies' moved an energy of adsorption by up to 0.01 eV (0.5%), a wider cell (where the site was the same) by 0.01 eV (0.6%), and more held layers by 0.07 eV (3.3%), where the percentages are of those energies' mean size.", "method": "Plane-wave PAW DFT in our DFT code. rev-vdW-DF2 made the structures and vibrations, from starts that learned potentials proposed, and r²SCAN+rVV10, optB88-vdW and RPBE are single points on those structures. optB88-vdW is close kin to rev-vdW-DF2, so their agreement shows little. RPBE has no dispersion, so it binds large fragments too weakly, to the slab and to each other. A star marks what is adsorbed. Energies are electronic, with no zero-point energy unless they say so. PET-MAD ran with D3 dispersion. The slab is Ru100, with its lowest 50 atoms held, in a cell of 1.59 nm² by 30 Å, with a dipole correction. Its k-mesh is 2×2 shifted for structures and 3×3 shifted for energies, which are extrapolated from a Gaussian smearing of 0.2 eV. Each energy had a search for lower electronic states. rev-vdW-DF2's also tested for a magnet, and the other methods have spin only where it found one. In a bond or a structure the slab's atoms are marked (s) and the layer's (l), and z is from the slab's highest atom under the layer alone. Atoms count as bonded within 1.22 times the sum of their covalent radii plus 0.1 Å, and hollows of different stacking aren't told apart. Wavenumbers are with the slab held still, so by the reduced mass the stretch of a bond to one of its atoms is too low, by up to about half where that atom is much the lighter. The layer is held still too, so the stretch of a heavy atom's bond to one of its light atoms can be several times too low. The layer's copies are spectators, and whatever the equation names is added to them. Every structure has that same count, which stay whole on the slab but are arranged anew, and its energy is taken against the layer alone, as its own search arranged it, which needn't be the lowest way. What is added can squeeze the spectators into the rest of a small cell, which can cost more than on a wide face at this coverage. Only a metal atom that is added, bare or in a complex, may bond to spectators, and not if one of its ligands is their like. Any other bond to one counts as another species, and so as another step. Whether such a layer would form, or last at a process's temperature, isn't tested here. Each reactant and product is at its lowest found, in a cell of its own with the whole layer. But Ru(cymene)(chd)* was sought by landing the free molecule, so a lower form may lie behind a barrier. A path may pass through such a form, and the values still count from the given one.", "the_layer_alone_in_rev-vdW-DF2": {"copies_by_their_bonds": {"N to 3 Ru": 9}}, "search": "The learned potential PET-MAD began 18 scans and 40 guesses with the bonds half made, tried tops in 112 further arrangements of the spectators, and refined the lowest. DFT tried 3 of its lowest paths, and a lower one may exist. Moves between sites, of the spectators too, are taken to be faster than the step.", "known_errors": ["Against 15 barriers of small molecules on Ru, Rh, Ir and NiAl, derived from measurements (three are those of functionals that match molecular beams, one of them RPBE), the mean absolute error was 0.41 eV (46% of the mean size) in rev-vdW-DF2, 0.50 (55%) in r²SCAN+rVV10, 0.35 (39%) in optB88-vdW and 0.16 (18%) in RPBE. On average rev-vdW-DF2 put the 7 from the gas 0.56 eV (77%) too low, the 5 splittings on the surface 0.29 eV (31%) too low and the 3 recombinations 0.28 eV (22%) too high. In rev-vdW-DF2, 29 differences between them of over 0.2 eV (0.87 on average) were 58% off, and 86% had the right sign. So rev-vdW-DF2 missed our pass mark (0.2 eV and 25%, with differences under 50% off and 85% right in sign). RPBE met it. Trends between faces are barely tested. No measured case had a halogen, a precursor or a large ligand, or was on Mo or a silicide.", "In all 26 whole reactions that were checked against tabulated enthalpies (of metal halides, carbonyls and RuO₄), all four methods put the way from the gaseous precursor to the film too far uphill, by a mean 1.6 to 1.9 eV a molecule (47% to 57% of the mean size). Their spread doesn't show this error, and how it's shared among the steps is unknown.", "That check is of clean faces. Among spectators only two values were checked, water's binding among O on Ru and CO's barrier to burning among O on Rh (with 0.44 of a layer, against the measured 0.5), and the mean absolute error was 0.18 eV (20% of the mean size) in rev-vdW-DF2, 0.33 (37%) in r²SCAN+rVV10, 0.18 (21%) in optB88-vdW and 0.27 (30%) in RPBE. These are too few for a pass.", "A lower arrangement may exist. A fragment that is no step's reactant has seldom had such a start.", "Of 161 random states and tops on covered faces, a search twice as long from another seed found one lower by over 0.1 eV for 29 (18%), by 1.12 eV at most, and only a higher one for 25. It found one for 1 of the 2 that had none.", "In 14 random cases with no spin in the narrower cells, VASP's r²SCAN+rVV10 gave the saddles' heights over their two ends within 0.008 eV of this program's on average (1.0% of their mean size), and 0.04 eV at worst."], "outcome": "The top is a saddle that was converged on DFT's forces, with a negative curvature along its mode. DFT relaxations from its two sides gave the structures before and after it. Those could stop at 0.05 eV/Å, so either may be a shelf and no true minimum.", "top_above_the_reactants_eV": {"covered": {"rev-vdW-DF2": 0.86, "r²SCAN+rVV10": 0.84, "optB88-vdW": 1.04, "RPBE": 1.4, "range": "0.56 eV, 54% of their mean size (0.20 eV without RPBE)"}, "clean": {"rev-vdW-DF2": 0.79, "r²SCAN+rVV10": 0.9, "optB88-vdW": 0.75, "RPBE": 0.16}}, "top_above_the_free_molecule_eV": {"covered": {"rev-vdW-DF2": -0.26, "r²SCAN+rVV10": -0.54, "optB88-vdW": -0.35, "RPBE": 1.83, "range": "2.37 eV, 318% of their mean size (0.28 eV without RPBE)", "signs": "differ, but only by RPBE's"}, "clean": {"rev-vdW-DF2": -1.05, "r²SCAN+rVV10": -1.44, "optB88-vdW": -1.01, "RPBE": 1.2}}, "rise_of_the_top_from_the_clean_face_eV": {"rev-vdW-DF2": 0.79, "r²SCAN+rVV10": 0.9, "optB88-vdW": 0.66, "RPBE": 0.63, "range": "0.27 eV, 36% of their mean size (0.24 eV without RPBE)", "signs": "agree"}, "rates": {"about": "By transition-state theory, at kT/h over the highest in free energy of the top and the two sides, with no tunnelling, diffusion or count of equivalent paths. Where two fragments meet, a constant is per site, and is to be multiplied by both coverages. The adsorbate's atoms vibrate harmonically on a rigid slab, with imaginary modes and those under 50 cm⁻¹ raised to that, which understates the entropy of what is loosely bound. They leave out the layer's own vibrations and the entropy of its arrangements. The products apart have no energy here, so no rise to them is counted.", "°C": [200, 300, 400], "forward": {"rev-vdW-DF2_zero_point_change_to_the_top_eV": -0.21, "rev-vdW-DF2_prefactor_over_the_top_at_300_°C_per_s": "6.2e+11", "log10_rate_constant_per_s": {"rev-vdW-DF2": [4.9, 6.1, 7.0], "r²SCAN+rVV10": [5.0, 6.3, 7.1], "optB88-vdW": [2.9, 4.5, 5.7], "RPBE": [-0.9, 1.3, 2.9], "range": [5.9, 5.0, 4.2], "range_without_RPBE": [2.1, 1.8, 1.4]}}, "from_the_gas": {"about": "Of an ideal gas that is trapped at every collision, and then either leaves or takes this step, on 15 sites a nm². It assumes a free way to where the path begins, which may be a ready hole in the layer, so the real chance may be orders of magnitude lower.", "collisions_per_site_and_s_at_10_Pa": [4500.0, 4100.0, 3800.0], "log10_chance_per_collision_if_the_way_in_is_free": {"rev-vdW-DF2": [-1.8, -2.4, -2.9], "r²SCAN+rVV10": [0.0, -0.3, -0.8], "optB88-vdW": [-0.9, -1.6, -2.2], "RPBE": [-24.0, -20.8, -18.5], "range": [24.0, 20.5, 17.7], "range_without_RPBE": [1.8, 2.1, 2.1]}}}, "in_rev-vdW-DF2": {"apart": {"Ru(cymene)(chd)*": "no bond to the slab"}, "along_the_path": {"before": {"eV_against_the_top_on_the_structures_mesh": -0.72, "parting_C35–H37_Å": 1.1, "bonded": "no bond to the slab"}, "top": {"eV_against_the_top_on_the_structures_mesh": 0.0, "parting_C35–H37_Å": 1.6, "bonded": "C to 1 Ru; H to 1 Ru"}, "after": {"eV_against_the_top_on_the_structures_mesh": -0.38, "parting_C35–H37_Å": 2.41, "bonded": "C to 1 Ru; H to 3 Ru"}}, "at_the_top": {"bonds_to_the_slab_Å": {"C35–Ru(s)": [2.31], "H37–Ru(s)": [1.71]}, "own_bonds_Å": {"Ru1–C6": 2.25, "C2–C6": 1.5, "Ru1–C7": 2.22, "C6–C7": 1.42, "Ru1–C9": 2.22, "C7–C9": 1.42, "Ru1–C11": 2.23, "C9–C11": 1.43, "C11–C12": 1.52, "C12–C14": 1.53, "C12–C18": 1.54, "Ru1–C22": 2.25, "C11–C22": 1.42, "Ru1–C24": 2.21, "C6–C24": 1.43, "C22–C24": 1.43, "Ru1–C26": 2.13, "Ru1–C28": 2.14, "C26–C28": 1.43, "Ru1–C30": 2.17, "C28–C30": 1.44, "C30–C32": 1.51, "C32–C35": 1.51, "Ru1–C38": 2.17, "C26–C38": 1.44, "C35–C38": 1.52}, "bader_charge_e": -0.2, "bader_charges_e": {"Ru1": 0.64, "C2": 0.04, "C6": -0.06, "C7": -0.1, "C9": -0.12, "C11": -0.07, "C12": 0.08, "C14": 0.02, "C18": 0.02, "C22": -0.09, "C24": -0.08, "C26": -0.12, "C28": -0.12, "C30": -0.12, "C32": 0.04, "C35": -0.12, "C38": -0.11}, "work_function_eV": {"the_layer_alone": 3.68, "with_it": 3.32}, "wavenumbers_cm-1": "805i 28 37 40 48 63 81 89 114 118 139 158 167 181 211 229 254 266 282 304 324 352 364 383 393 412 433 436 448 459 471 500 539 551 572 619 635 658 679 794 802 813 820 825 841 849 860 879 887 894 905 911 923 948 960 968 982 1005 1008 1017 1041 1048 1075 1081 1099 1110 1125 1130 1178 1189 1198 1215 1228 1258 1280 1282 1311 1312 1341 1345 1357 1362 1365 1376 1392 1407 1428 1433 1435 1438 1450 1454 1460 1469 1509 1651 2515 2727 2894 2918 2919 2924 2937 2978 2984 2992 2995 3007 3009 3011 3011 3016 3018 3051 3066 3067 3096", "to_the_nearest_spectators_Å": ["H20–H(l) 2.25", "H39–H(l) 2.33", "H36–N(l) 2.52"], "structure_Å": "Ru1 0.00 0.00 4.39; C2 1.61 -2.97 4.86; H3 0.92 -3.30 5.65; H4 2.60 -3.38 5.09; H5 1.28 -3.41 3.90; C6 1.66 -1.47 4.77; C7 1.87 -0.83 3.51; H8 1.94 -1.43 2.60; C9 1.90 0.58 3.40; H10 2.00 1.04 2.41; C11 1.73 1.41 4.55; C12 1.77 2.91 4.36; H13 1.21 3.12 3.42; C14 1.13 3.71 5.49; H15 1.73 3.65 6.42; H16 1.07 4.77 5.22; H17 0.12 3.36 5.72; C18 3.22 3.36 4.13; H19 3.85 3.12 5.00; H20 3.26 4.45 3.98; H21 3.66 2.88 3.24; C22 1.56 0.78 5.82; H23 1.40 1.39 6.71; C24 1.47 -0.64 5.91; H25 1.27 -1.10 6.88; C26 -1.92 -0.89 4.62; H27 -2.09 -1.72 5.31; C28 -1.99 0.47 5.04; H29 -2.20 0.75 6.08; C30 -1.60 1.42 4.04; H31 -1.44 2.46 4.37; C32 -2.05 1.28 2.60; H33 -1.24 1.78 1.98; H34 -2.98 1.86 2.38; C35 -2.22 -0.17 2.22; H36 -3.28 -0.45 2.17; H37 -1.05 -0.52 1.18; C38 -1.52 -1.05 3.25; H39 -1.29 -2.07 2.91; Ru(s) -2.21 -0.38 -0.08; H(l) 4.49 5.00 2.17; H(l) -0.81 -4.25 2.23; N(l) -4.94 -2.07 1.17"}}, "notes": ["Ru(cymene)(chd)* is bound differently on the clean face (C to 1 Ru (×3); H to 1 Ru), so the two faces' values are of unlike states.", "In RPBE the reactant lies above the free molecule at this structure, so barriers and rates from that state mean little there."], "doubts": ["The barrier to getting through the layer from the gas has no estimate here, and may be what limits this step."], "run_times": ["a search for a fragment's layers with the learned potential PET-MAD (162 atoms): 2,599 s on 16 vCPUs (AMD EPYC).", "anneals by molecular dynamics, and relaxations with a learned potential, and not DFT (118 atoms): 104 s on one shared H100.", "relaxations with a learned potential, and not DFT (118 atoms): 1 s on one shared H100.", "rev-vdW-DF2 relaxation of a slab in our DFT code, 4 runs (118 atoms): 101 to 317 s each on 16 vCPUs (AMD EPYC, Intel Xeon).", "rev-vdW-DF2 single point on a slab in our DFT code, with a search for lower electronic states, 2 runs (118 atoms): 63 to 951 s each on 16 vCPUs (AMD EPYC).", "a search for a fragment's poses with the learned potential PET-MAD (139 atoms): 688 s on 16 vCPUs (AMD EPYC).", "a search for a step's saddles with the learned potential PET-MAD, 2 runs (139 to 157 atoms): 2,861 to 3,288 s each on 16 vCPUs (AMD EPYC).", "a search for a fragment's poses among spectators with the learned potential PET-MAD (157 atoms): 820 s on 16 vCPUs (AMD EPYC).", "rev-vdW-DF2 search for a saddle and its ends in our DFT code, with the learned potential PET-MAD choosing the steps (157 atoms): 5,638 s on 16 vCPUs (AMD EPYC).", "a run of our DFT code that needed more memory, 2 runs (118 to 157 atoms): 282 to 333 s each on 16 vCPUs (AMD EPYC).", "rev-vdW-DF2 single point on a slab in our DFT code, with a search for lower electronic states, 2 runs (118 to 157 atoms): 470 to 516 s each on 32 vCPUs (AMD EPYC).", "r²SCAN+rVV10 single point on a slab in our DFT code, with a search for lower electronic states, 2 runs (118 to 157 atoms): 549 to 551 s each on 16 vCPUs (AMD EPYC).", "optB88-vdW single point on a slab in our DFT code, with a search for lower electronic states, 2 runs (118 to 157 atoms): 158 to 171 s each on 16 vCPUs (AMD EPYC).", "RPBE single point on a slab in our DFT code, with a search for lower electronic states, 2 runs (118 to 157 atoms): 95 to 157 s each on 16 vCPUs (AMD EPYC).", "rev-vdW-DF2 force constants of an adsorbate by finite differences in our DFT code, 7 runs (157 atoms): 1,454 to 3,338 s each on 16 vCPUs (AMD EPYC, Intel Xeon)."]}